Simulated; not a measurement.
{"material": "amorphous Zn₇₈In₁₄Sn₈ oxide", "nominal_atomic_percent": {"In": 6.51, "O": 53.49, "Sn": 3.72, "Zn": 36.28}, "how_its_cells_were_made": "The learned potential PET-MAD-S 1.6 cooled 6 melts of about 100 atoms (starting temperature 2400 to 2600 K) at 52 to 170 K/ps, with its pressure corrected to DFT's, to 45% of their starting temperature, and then to 300 K in a few ps. VASP, in r²SCAN+rVV10 without spin, then relaxed each glass's atoms and volume at 0 K. Springs kept the hot anions from pairing. So fast a quench leaves more disorder than a real glass has, and the composition may really crystallise or unmix.", "cells": 6, "density": {"method": "The volume that VASP's r²SCAN+rVV10 gave after the learned potential's quench.", "known_error": "It was 4% from the measured density (root mean square) in 45 oxide glasses and dense films.", "g_per_cm3": 5.9}, "thermal_conductivity": {"method": "Calculated by the harmonic theory of Allen and Feldman, in r²SCAN+rVV10 without spin, by our plane-wave PAW DFT code. That relaxed each cell's atoms again at its volume, to 0.003 eV/Å, and found its force constants by perturbation theory, at 500 eV and Γ. They were interpolated to 4×4×4 wavevectors, with the long-ranged forces of the Born charges. A mode's diffusivity sums its couplings to the others by the heat flux, and we gave that sum's delta function a Gaussian's standard deviation of 0.91 to 0.94 meV, which is four spacings of the lower half of the modes. The modes have Bose–Einstein statistics, and the structure is frozen at every temperature. Anharmonicity, the long free paths of sound waves, any electrons' heat and a film's interfaces are left out.", "known_error": "It usually reads low, and it failed its check on films. For about 55 bulk oxide glasses at room temperature, it gave a median 0.8 of the measured value, and 0.65 to 1.1 for eight in ten. About a quarter of those were measured as diffusivities, which we multiplied by our own heat capacities. For 19 oxide and nitride films the median was 0.8 too, but that range was 0.5 to 1.6, and it predicted the changes between one laboratory's films no better than assuming none. In–Zn and In–Ga–Zn oxides read 0.45 to 0.75, and no oxide of Hf or Zr could be checked. Other temperatures are nearly unchecked, and the cold values can be much lower still, as Si₃N₄'s was at 100 K.", "numerical_tests": "In tests on three to fourteen oxide cells each, other k-points, a higher cutoff or HSE06 moved the value at 300 K by under 2%. Twice the atoms moved Al₂O₃'s by 2%, and SiO₂'s by −1 ± 8%. VASP's force constants, with our own sum, agreed within 3% in two cells.", "cautions": ["Some of these results are doubtful; see the notes after them."], "at_300_k_w_per_m_k": 0.779, "its_standard_error_over_the_cells": 0.02, "by_cell_at_300_k_w_per_m_k": {"1": 0.75, "2": 0.735, "3": 0.782, "4": 0.773, "5": 0.848, "6": 0.788}, "thermal_diffusivity_at_300_k_mm2_per_s": 0.291, "by_temperature_w_per_m_k": {"100 K": 0.473, "150 K": 0.6, "200 K": 0.684, "250 K": 0.741, "300 K": 0.779, "400 K": 0.825, "500 K": 0.85, "600 K": 0.864}, "notes_on_the_results": {"cautions": ["In cells 4 and 6, the Bragg reflections are near or over our limit for a glass, so there may be some crystalline order."]}}, "minimum_thermal_conductivity": {"method": "Cahill and Pohl's formula, for comparison, with the speeds of sound from Voigt's averages of VASP's r²SCAN+rVV10 elastic constants. For those a learned potential proposed how the ions follow a strain.", "known_error": "For about 75 oxides and nitrides, the value at 300 K was a median 1.0 times the measured one, and 0.7 to 1.6 for eight in ten. Such cells' Young's moduli average about a fifth under the measured ones, so the speeds are probably a tenth low.", "longitudinal_and_transverse_speeds_km_per_s": [5.09, 2.5], "at_300_k_w_per_m_k": 0.93, "at_high_temperature_w_per_m_k": 1.0}, "thermodynamics": {"method": "Our harmonic sums over the same r²SCAN+rVV10 modes of our DFT code, at constant volume.", "known_error": "They weren't checked against measurements. They leave out anharmonicity, expansion, the glass transition and the configurational entropy.", "heat_capacity_j_per_g_k": {"100 K": 0.215, "150 K": 0.305, "200 K": 0.372, "250 K": 0.42, "300 K": 0.454, "400 K": 0.495, "500 K": 0.518, "600 K": 0.531}, "vibrational_entropy_at_300_k_j_per_k_and_mole_of_atoms": 23.3, "zero_point_energy_mev_per_atom": 58.5}, "vibrations": {"method": "Our sums over the same harmonic r²SCAN+rVV10 modes and Allen–Feldman diffusivities of our DFT code, with the cells pooled. A participation ratio is 1 where all atoms share a mode's energy equally.", "known_error": "They weren't checked against measurements. In four cells of various glasses, VASP's wavenumbers agreed within about 5 cm⁻¹ (root mean square). So small a cell describes the lowest band poorly, and overstates a localised mode's participation ratio.", "columns": ["per cent of the modes", "their mean diffusivity in mm²/s", "per cent of the conductivity at 300 K", "their mean participation ratio at Γ", "per cent of the infrared intensity at Γ, by the Born charges of every cell"], "by_wavenumber_per_cm": {"0 to 50": [1.9, 0.83, 6.9, 0.2, 0.2], "50 to 100": [11.3, 0.43, 20.6, 0.32, 1.1], "100 to 150": [14.2, 0.38, 22.4, 0.35, 1.8], "150 to 200": [9.7, 0.353, 13.8, 0.38, 2.6], "200 to 250": [8.5, 0.27, 8.9, 0.38, 4.3], "250 to 300": [6.4, 0.154, 3.6, 0.3, 7.4], "300 to 350": [5.9, 0.151, 3.1, 0.22, 14.2], "350 to 400": [6.3, 0.179, 3.7, 0.22, 19.1], "400 to 450": [6.6, 0.21, 4.2, 0.24, 19.4], "450 to 500": [7.3, 0.22, 4.5, 0.25, 12.0], "500 to 550": [6.9, 0.213, 3.8, 0.25, 7.3], "550 to 600": [6.4, 0.18, 2.7, 0.2, 4.7], "600 to 650": [5.2, 0.122, 1.4, 0.14, 3.3], "650 to 700": [2.5, 0.056, 0.3, 0.07, 1.6], "700 to 750": [0.7, 0.021, 0.0, 0.03, 0.7], "750 to 800": [0.2, 0.006, 0.0, 0.02, 0.2]}}, "dielectric_response": {"method": "Perturbation theory in r²SCAN+rVV10 by our DFT code, on a shifted 2×2×2 mesh, with the ions' part from the harmonic modes at Γ. One soft mode can dominate that part in a cell, so these are medians over every cell.", "known_error": "These weren't themselves checked against measurements. In 356 oxide cells both constants were a median 2% above those of a method in VASP, whose static constant erred by about 25% against measured oxides. That one was 1.6 to 1.8 times too high for five of nine films with much La or Zr, and only 0.4 to 0.6 of the four highest measured constants, those of Nb₂O₅, SrTa₂O₆, LaLuO₃ and a bismuth borate.", "electronic_dielectric_constant": 4.34, "static_dielectric_constant": 13.4, "mean_born_charges_e": {"In": 3.17, "O": -2.08, "Sn": 3.84, "Zn": 2.11}}, "notes_on_the_results": {"remarks": ["2 of the 6 melts showed Bragg peaks at first, and ended amorphous only when cooled again, faster."]}, "run_times": ["r²SCAN+rVV10 relaxation, perturbation theory with a field and Allen–Feldman sums in our DFT code, 6 runs (99 to 103 atoms): 587 to 686 s each on 16 vCPUs (AMD EPYC)."]}